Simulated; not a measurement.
{"formula": "YAl3N4", "space_group": "Cm", "property": "a dopant's or impurity's charge states, levels and formation energy", "of": {"defect": "Li on Al's site", "site": ["Al", "2a", 0.7508, 0, 0.414]}, "series": ["Guests on Al's site in YAl3N4 (Cm)", "Li on Al's site in different crystals"], "results": {"r²SCAN": {"method": {"name": "r²SCAN supercell at one k-point, searched from several starting structures in PBEsol, corrected for its size, and set against HSE06's band edges, with the energies of the states that are stable or nearly so from a larger supercell of 144 atoms", "program": "VASP 6.6.1 for the supercells and the alignment of the band edges, and our DFT code for the host's permittivities, gap in HSE06 and competing phases, with our own scripts for the search, the relaxations and the size correction", "known_error": "As it's run here, against 16 measured levels of s and p elements on a site (12 in Si or Ge), this method was 0.09 eV off on average, or 7% of the gap (34% at worst), where guessing mid-gap is 31% off. That passed our mark. It gave no value for 2 more. The tests of the method as it's run here weren't blind: the calculation, and our rules for which values count, were refined after results on those cases had been seen, though nothing was fitted to them. Formation energies were checked only for 8 interstitial 3d metals in Si, and were 0.43 eV (16%) from measured ones on average, and mostly too low.", "formation_energies": "They are VASP's, all lowered by 0.02 eV, which is our DFT code's difference from it on single points at a charge of −2, each with its own elements. That is because VASP's PAW files here are lighter."}, "values": {"host_band_gap_in_HSE06_eV": 3.71, "stable_charges": [0, -2], "further_charges_may_be_stable": true, "transition_levels": [{"charges": "0/-2", "above_valence_band_eV": 1.71, "below_conduction_band_eV": 2.0}], "formation_energy_with_fermi_level_at_valence_band_top_eV": {"0": 2.3, "-1": 4.08, "-2": 5.72}, "formation_energy_with_fermi_level_in_mid_gap_eV": 2.01, "growth_for_these_energies": {"favours_the_defect": "most", "chemical_potentials_from_elements_at_0_K_eV": {"Li": -0.56, "Al": -2.23}, "in_equilibrium_with": ["the phases into which the crystal would decompose, in its place", "N₂ gas at 1000 K and 1 bar", "solid Li₃AlN₂ from the Materials Project", "solid AlN from the Materials Project"]}, "capture_of_a_carrier": {"charge_before": 0, "captures": "electron", "zero_phonon_line_eV": 1.94, "relaxation_energy_eV": 2.31, "mean_phonon_energy_meV": 28, "huang_rhys_factor": 81.2, "classical_barrier_to_nonradiative_capture_eV": 0.02, "emission_peak_if_radiative_eV": null, "emission_width_at_300_K_eV": null}}, "bader_charges": {"method": "Bader's partition of r²SCAN's density in our DFT code, on VASP's structures and spins, in units of e. They are usually much smaller than formal charges.", "by_the_cell's_charge": {"+2": {"guest": 0.87, "atom_that_it_replaces": 2.48, "nearest_neighbours": [{"element": "N", "count": 4, "mean_charge": -1.65, "in_the_perfect_crystal": -2.36}]}, "+1": {"guest": 0.87, "atom_that_it_replaces": 2.48, "nearest_neighbours": [{"element": "N", "count": 4, "mean_charge": -1.81, "in_the_perfect_crystal": -2.36}]}, "0": {"guest": 0.87, "atom_that_it_replaces": 2.48, "nearest_neighbours": [{"element": "N", "count": 4, "mean_charge": -1.97, "in_the_perfect_crystal": -2.36}]}, "−2": {"guest": 0.88, "atom_that_it_replaces": 2.48, "nearest_neighbours": [{"element": "N", "count": 4, "mean_charge": -2.31, "in_the_perfect_crystal": -2.36}]}}}, "second_code": {"method": "Our DFT code repeated the stable states in r²SCAN as single points on VASP's structures and spins, with its own PAW files and its own energies of the elements. It then searched each for a lower electronic state, with the spin free and the atoms held. The structures, the band edges, any change in a larger supercell and any hydrogen-like estimate are taken from the first calculation, so those aren't checked.", "levels_above_valence_band": {"(0/−2)": {"VASP_eV": 1.71, "dft_eV": 1.7, "difference_as_percent_of_the_gap": -0.2}}, "formation_energy_from_the_elements_in_mid_gap": {"VASP_eV": 3.7, "dft_eV": 3.68, "difference_as_percent": -0.5}, "search_by_charge": {"+2": "It found no state more than 0.05 eV lower.", "+1": "It found no state more than 0.05 eV lower.", "0": "It found no state more than 0.05 eV lower.", "−2": "It found no state more than 0.05 eV lower."}}, "g0w0": {"method": "Our DFT code ran G₀W₀ from r²SCAN, without spin–orbit coupling, on the host's own cell, with a k-mesh of 4×3×4, and on the defect's closed shells, with the supercell's 72 sites and one k-point. A closed shell's quasiparticle gives the level with the atoms held, and our own code corrects that for the cell's size, taking its charge as a point. VASP's energy of the relaxation that follows is added where an electron leaves, and subtracted where one arrives. A level that takes several electrons at once is the mean of its steps. These levels weren't converged in the cell's size or checked against measurements, and a d or f level can depend strongly on the functional from which G₀W₀ starts.", "host's_gap_eV": 4.09, "levels": {"(0/−2)": {"r²SCAN's_level_as_percent_of_HSE06's_gap": 46, "G₀W₀'s_level_above_its_valence_band_eV": 1.77, "as_percent_of_its_gap": 43, "steps": [{"from_charge": 0, "to_charge": -1, "G₀W₀'s_level_with_the_atoms_held_eV": 4.33, "r²SCAN's_relaxation_energy_eV": 2.31, "change_in_a_larger_supercell_eV": -0.01}, {"from_charge": -2, "to_charge": -1, "G₀W₀'s_level_with_the_atoms_held_eV": 1.08, "r²SCAN's_relaxation_energy_eV": 0.53, "change_in_a_larger_supercell_eV": -0.07}]}}}}, "HSE06": {"method": {"name": "HSE06 supercell at one k-point, with the atoms relaxed from where r²SCAN left them after a search in PBEsol, and corrected for its size, with r²SCAN's changes of energy in a larger supercell of 144 atoms", "program": "Our DFT code, after the semilocal runs in VASP 6.6.1, with our own scripts for the search, the relaxations and the size correction", "known_error": "As it's run here, against 18 measured levels of s and p elements on a site (13 in Si or Ge), this method was 0.08 eV off on average, or 9% of the gap (36% at worst), and mostly too high, where guessing mid-gap is 32% off. That passed our mark. The tests of the method as it's run here weren't blind: the calculation, and our rules for which values count, were refined after results on those cases had been seen, though nothing was fitted to them."}, "values": {"host_band_gap_eV": 3.73, "stable_charges": null, "transition_levels": [{"charges": "+1/0", "above_valence_band_eV": null, "below_conduction_band_eV": null}, {"charges": "0/-2", "above_valence_band_eV": 1.66, "below_conduction_band_eV": 2.07}]}}, "DD-RSH-CAM": {"method": {"name": "DD-RSH-CAM supercell at one k-point, with the atoms relaxed from where r²SCAN left them after a search in PBEsol, and corrected for its size, with r²SCAN's changes of energy in a larger supercell of 144 atoms", "program": "Our DFT code, after the semilocal runs in VASP 6.6.1, with our own scripts for the search, the relaxations and the size correction", "known_error": "As it's run here, against 16 measured levels of s and p elements on a site (13 in Si or Ge), this method was 0.10 eV off on average, or 10% of the gap (42% at worst), and mostly too high, where guessing mid-gap is 31% off. That passed our mark. It gave no value for 2 more. The tests of the method as it's run here weren't blind: the calculation, and our rules for which values count, were refined after results on those cases had been seen, though nothing was fitted to them."}, "values": {"host_band_gap_eV": 4.26, "stable_charges": null, "transition_levels": [{"charges": "+1/0", "above_valence_band_eV": null, "below_conduction_band_eV": null}, {"charges": "0/-2", "above_valence_band_eV": 2.04, "below_conduction_band_eV": 2.22}]}}}, "agreement": "This defect has no settled list of stable charges in HSE06 or DD-RSH-CAM, so the functionals aren't compared on those, or on whether it has donor or acceptor levels. The one level that can be compared is (0/−2): r²SCAN, HSE06 and DD-RSH-CAM put it 46%, 45% and 48% of the way up their gaps, and differ by 3% of the gap. Levels that aren't settled in HSE06 and DD-RSH-CAM are left out of this comparison, and may differ more. These results aren't independent: the hybrids start from r²SCAN's structures and spins, or from each other's, and try no other charge, and r²SCAN takes HSE06's band edges.", "formation_energy_from_the_elements_in_mid_gap": {"about": "The guest comes from its element at 0 K, and any atom that it replaces returns to its own, so no compound limits their chemical potentials. The Fermi level is in the middle of HSE06's gap, and each method has its own lowest charge there. The elements have r²SCAN's structures and magnetic orders in each method, but for weak moments and moves worth under 0.05 eV, and any change that r²SCAN found in a larger supercell is added in each. Unless it's noted otherwise, the r²SCAN and rev-vdW-DF2 values are VASP's, shifted by our DFT code's difference from it on single points in r²SCAN. The HSE06 value comes from the same code and supercells as its levels, with no dispersion forces. The rev-vdW-DF2 value comes from single points in VASP on r²SCAN's structures and spins, at each charge within 0.5 eV of the lowest in r²SCAN. HSE06's and rev-vdW-DF2's formation energies haven't been checked against measurements.", "r²SCAN": {"program": "VASP, shifted towards our DFT code", "charge": -2, "energy_eV": 3.68}, "HSE06": {"no_value": "It isn't settled in this method."}, "rev-vdW-DF2": {"program": "VASP, shifted towards our DFT code", "charge": -2, "energy_eV": 3.43}, "agreement": {"on_the_sign": "they agree", "spread_eV": 0.25, "spread_as_percent_of_the_mean_size": 7}}, "explaining_quantities": {"about": "These are for the first supercell, and the charges that came out stable, except those whose energy is only an estimate. Each functional relaxes from the last one's structure, and stops once it's predicted to gain under 8 meV more (16 in r²SCAN, after its first step), so distances may be a few hundredths of an Å off its own minimum, or still the last one's. One k-point can split bonds that should be equal, by as much as 6% for a soft centre in a narrow gap, and so a splitting of that size doesn't show a real distortion. A guest's move off its site may be false too. Orbitals are Kohn–Sham ones at the supercell's one k-point, which misses the band edges, and count from that functional's own valence-band top with no correction for the cell's charge, so they aren't transition levels. The nearest atoms needn't all be bonded.", "host_band_edges_on_r²SCAN's_structure_with_the_mean_potentials_aligned": {"r²SCAN": {"valence_band_top_eV": 0.0, "conduction_band_bottom_eV": 2.99}, "HSE06": {"valence_band_top_eV": -0.67, "conduction_band_bottom_eV": 3.04}}, "host_static_permittivity_in_r²SCAN_principal_values": [9.7, 9.8, 11.6], "r²SCAN": {"moments_and_shares": "within VASP's atomic spheres", "nearest_atoms_of_the_replaced_atom_Å": {"N": [1.86, 1.95, 2.0, 2.0]}, "by_charge": {"+2": {"is_settled": false, "nearest_atoms_Å": {"N": [1.97, 1.97, 2.1, 2.26]}, "guest_off_its_site_Å": 0.71, "largest_move_of_a_host_atom_Å": 0.98, "the_cell's_moment_μB": 2, "moment_on_the_guest_μB": 0.0, "highest_filled_orbital": {"eV": -0.04, "percent_on_the_guest": 0}, "lowest_empty_orbital": {"eV": 0.58, "percent_on_the_guest": 2}}, "+1": {"is_settled": false, "nearest_atoms_Å": {"N": [2.01, 2.01, 2.01, 2.11]}, "guest_off_its_site_Å": 0.55, "largest_move_of_a_host_atom_Å": 0.89, "the_cell's_moment_μB": 1, "moment_on_the_guest_μB": 0.0, "highest_filled_orbital": {"eV": 0.03, "percent_on_the_guest": 2}, "lowest_empty_orbital": {"eV": 1.01, "percent_on_the_guest": 0}}, "0": {"nearest_atoms_Å": {"N": [1.95, 2.04, 2.05, 2.15]}, "guest_off_its_site_Å": 0.47, "largest_move_of_a_host_atom_Å": 0.78, "the_cell's_moment_μB": 0, "highest_filled_orbital": {"eV": 0.27, "percent_on_the_guest": 0}, "lowest_empty_orbital": {"eV": 3.13, "percent_on_the_guest": 0}}, "-2": {"no_atom_moved_in_this_functional": true, "nearest_atoms_Å": {"N": [2.0, 2.2, 2.23, 2.25]}, "guest_off_its_site_Å": 0.03, "largest_move_of_a_host_atom_Å": 0.25, "the_cell's_moment_μB": 0, "highest_filled_orbital": {"eV": 0.35, "percent_on_the_guest": 1}, "lowest_empty_orbital": {"eV": 3.84, "percent_on_the_guest": 0}}}}, "HSE06": {"moments_and_shares": "Hirshfeld's and Voronoi's, in our DFT code", "nearest_atoms_of_the_replaced_atom_Å": {"N": [1.86, 1.95, 2.0, 2.0]}, "by_charge": {"+2": {"is_settled": false, "nearest_atoms_Å": {"N": [1.95, 1.95, 2.14, 2.3]}, "guest_off_its_site_Å": 0.77, "largest_move_of_a_host_atom_Å": 0.97, "the_cell's_moment_μB": 2, "moment_on_the_guest_μB": 0.02, "highest_filled_orbital": {"eV": -0.03, "percent_on_the_guest": 0}, "lowest_empty_orbital": {"eV": 1.78, "percent_on_the_guest": 4}}, "+1": {"is_settled": false, "nearest_atoms_Å": {"N": [2.01, 2.01, 2.01, 2.11]}, "guest_off_its_site_Å": 0.55, "largest_move_of_a_host_atom_Å": 0.9, "the_cell's_moment_μB": 1, "moment_on_the_guest_μB": 0.01, "highest_filled_orbital": {"eV": 0.04, "percent_on_the_guest": 3}, "lowest_empty_orbital": {"eV": 1.94, "percent_on_the_guest": 1}}, "0": {"is_settled": false, "nearest_atoms_Å": {"N": [1.95, 2.04, 2.05, 2.15]}, "guest_off_its_site_Å": 0.47, "largest_move_of_a_host_atom_Å": 0.77, "the_cell's_moment_μB": 0, "highest_filled_orbital": {"eV": 0.25, "percent_on_the_guest": 1}, "lowest_empty_orbital": {"eV": 3.97, "percent_on_the_guest": 0}}, "-2": {"is_settled": false, "nearest_atoms_Å": {"N": [2.0, 2.2, 2.24, 2.26]}, "guest_off_its_site_Å": 0.03, "largest_move_of_a_host_atom_Å": 0.26, "the_cell's_moment_μB": 0, "highest_filled_orbital": {"eV": 0.33, "percent_on_the_guest": 3}, "lowest_empty_orbital": {"eV": 4.61, "percent_on_the_guest": 1}}}}, "DD-RSH-CAM": {"moments_and_shares": "Hirshfeld's and Voronoi's, in our DFT code", "nearest_atoms_of_the_replaced_atom_Å": {"N": [1.86, 1.95, 2.0, 2.0]}, "by_charge": {"+2": {"is_settled": false, "nearest_atoms_Å": {"N": [1.95, 1.95, 2.14, 2.31]}, "guest_off_its_site_Å": 0.77, "largest_move_of_a_host_atom_Å": 0.99, "the_cell's_moment_μB": 2, "moment_on_the_guest_μB": 0.02, "highest_filled_orbital": {"eV": -0.02, "percent_on_the_guest": 1}, "lowest_empty_orbital": {"eV": 2.7, "percent_on_the_guest": 5}}, "+1": {"is_settled": false, "nearest_atoms_Å": {"N": [2.01, 2.02, 2.02, 2.11]}, "guest_off_its_site_Å": 0.55, "largest_move_of_a_host_atom_Å": 0.91, "the_cell's_moment_μB": 1, "moment_on_the_guest_μB": 0.01, "highest_filled_orbital": {"eV": 0.11, "percent_on_the_guest": 4}, "lowest_empty_orbital": {"eV": 2.92, "percent_on_the_guest": 1}}, "0": {"is_settled": false, "nearest_atoms_Å": {"N": [1.95, 2.05, 2.05, 2.15]}, "guest_off_its_site_Å": 0.47, "largest_move_of_a_host_atom_Å": 0.77, "the_cell's_moment_μB": 0, "highest_filled_orbital": {"eV": 0.27, "percent_on_the_guest": 1}, "lowest_empty_orbital": {"eV": 4.64, "percent_on_the_guest": 0}}, "-2": {"is_settled": false, "nearest_atoms_Å": {"N": [2.01, 2.21, 2.27, 2.28]}, "guest_off_its_site_Å": 0.04, "largest_move_of_a_host_atom_Å": 0.27, "the_cell's_moment_μB": 0, "highest_filled_orbital": {"eV": 0.35, "percent_on_the_guest": 3}, "lowest_empty_orbital": {"eV": 5.22, "percent_on_the_guest": 1}}}}}, "structure": {"host": {"relaxed_in": "r²SCAN", "relaxed_by": "our DFT code", "cell": {"a": 11.845, "b": 3.271, "c": 5.736, "beta": 118.34}, "sites": [["Y", "2a", 0, 0, 0], ["Al", "2a", 0.2359, 0, 0.8852], ["Al", "2a", 0.4979, 0, 0.4855], ["Al", "2a", 0.7508, 0, 0.414], ["N", "2a", 0.053, 0, 0.6809], ["N", "2a", 0.3036, 0, 0.2896], ["N", "2a", 0.5731, 0, 0.2669], ["N", "2a", 0.7878, 0, 0.784]], "starting_structure": "an ordered model of a disordered alloy, made by putting other elements into a structure from the Materials Project or the Crystallography Open Database and relaxing it with the learned potential PET-OMat"}, "defect_in_r²SCAN": {"supercell_vectors_Å": [[0.0, -9.812, 0.0], [9.133, 0.0, 5.029], [-8.634, -4.906, 5.067]], "the_16_nearest_atoms_from_the_guest_by_charge_Å": {"+2, not settled": [["N", 0.44, 1.83, -0.56], ["N", 0.44, -1.84, -0.56], ["N", -2.06, -0.01, 0.39], ["N", -1.59, 0.01, 1.6], ["N", 2.08, 0.0, 1.6], ["Al", 2.06, 1.66, 0.57], ["Al", 2.06, -1.67, 0.57], ["Y", 0.36, 0.0, 3.02], ["Al", 0.57, 1.66, -2.49], ["Al", 0.58, -1.67, -2.49], ["Y", -2.45, -1.48, -1.67], ["Y", -2.46, 1.48, -1.67], ["N", 1.47, 0.0, -2.98], ["Al", -0.62, 3.28, 0.15], ["Al", -0.62, -3.28, 0.15], ["Y", 3.41, 0.0, -1.86]], "+1, not settled": [["N", 0.6, -1.83, -0.56], ["N", -1.99, 0.0, 0.31], ["N", 0.6, 1.83, -0.56], ["N", -1.41, 0.01, 1.57], ["N", 2.28, 0.0, 1.59], ["Al", 2.22, -1.65, 0.55], ["Al", 2.22, 1.66, 0.55], ["Y", 0.53, 0.0, 2.95], ["Al", 0.74, -1.66, -2.5], ["Al", 0.75, 1.67, -2.5], ["Y", -2.26, -1.49, -1.66], ["Y", -2.27, 1.49, -1.67], ["Al", -0.46, -3.28, 0.14], ["Al", -0.46, 3.28, 0.14], ["N", 1.64, 0.0, -2.99], ["Al", -2.14, 1.81, 2.59]], "0": [["N", -1.95, -0.01, 0.18], ["N", 0.68, 1.83, -0.58], ["N", 0.68, -1.84, -0.58], ["N", -1.4, 0.0, 1.63], ["N", 2.35, 0.0, 1.57], ["Al", 2.29, 1.65, 0.53], ["Al", 2.29, -1.66, 0.53], ["Y", 0.59, 0.0, 2.92], ["Y", -2.19, 1.48, -1.64], ["Y", -2.18, -1.49, -1.64], ["Al", 0.82, 1.66, -2.52], ["Al", 0.82, -1.67, -2.52], ["Al", -0.39, 3.28, 0.12], ["Al", -0.39, -3.28, 0.13], ["N", 1.72, 0.0, -3.01], ["Al", -2.03, 1.74, 2.5]], "-2": [["N", -1.84, 0.01, -0.77], ["N", -0.69, 0.01, 2.09], ["N", 1.09, -1.81, -0.71], ["N", 1.09, 1.83, -0.72], ["Y", -1.79, -1.62, -2.05], ["Y", 1.31, 0.01, 2.88], ["Y", -1.79, 1.64, -2.04], ["N", 2.89, 0.01, 1.33], ["Al", 2.71, -1.64, 0.34], ["Al", 2.72, 1.65, 0.34], ["Al", -3.2, 0.01, 0.41], ["Al", 0.04, -3.25, -0.01], ["Al", 0.04, 3.27, -0.01], ["Al", -1.48, -1.61, 2.44], ["Al", -1.48, 1.64, 2.44], ["Al", 1.28, -1.64, -2.64]]}}}, "notes": {"on all the methods": ["Charges from +2 to −2 were calculated, in a supercell of 72 atoms whose images lie 9.8 Å apart. There, at one mean-value k-point, away from Γ, VASP relaxed 119 defect structures with PBEsol, and then, with r²SCAN, the best at each charge that the defect held. A relaxation stops, often at its first step in the second functional, once it is predicted to gain under 4 meV more in the first or 8 meV in the second (16 after its first step), and that gain is counted. One that runs out of steps may have up to 50 meV left. The size correction (after Kumagai and Oba) uses a static permittivity of 9.7 to 11.6 by axis. Of the structures in PBEsol, 44 began from random distortions on the reported site, at charges of +2, +1, 0, −1 and −2, and 21 of these came to no usable end. Where PBEsol left other forms near the best there, the lowest few were relaxed in r²SCAN too. Last, two in PBEsol began from the best structure of a nearby charge. That stage found no clearly lower state that is counted. Since the first supercell's size can decide between close structures, one more of them, at a charge of +2, was relaxed in r²SCAN in a larger one too. No clearly lower state came of that. Each of three sites of Al had its own search through the charges. The numbers here are for the site Al3, on which the defect costs least in r²SCAN, to within 0.05 eV, at a charge of 0.", "The levels on the other sites are only for information, and are from r²SCAN's energies in the first supercell, counted from HSE06's valence-band top. On Al1 it costs 0.35 eV less in mid-gap, and has (0/−1) at 1.04 eV; (−1/−2) at 1.47 eV. On Al2 it costs 0.17 eV more in mid-gap, and has (+2/+1) at 0.62 eV; (+1/−1) at 1.13 eV; (−1/−2) at 1.49 eV.", "This Li has no valence electron left to give once the defect's charge is −2, so at 0 the further holes are on the host's atoms.", "Only the nearest neighbours are listed, so longer bonds may be left out.", "An element's sites are numbered in the order in which the structure lists them.", "Every value leaves out spin–orbit coupling, which in r²SCAN hardly changes the host's gap.", "The host was relaxed with its symmetry kept. On a coarser k-mesh that both codes took, VASP's gap with the supercell's PAW files differs from our DFT code's in HSE06 by −0.021 eV (−0.6%), and in DD-RSH-CAM by −0.032 eV (−0.8%).", "DD-RSH-CAM's share of exact exchange comes from the electronic permittivity in r²SCAN, and wasn't made self-consistent. Fitted to the screening in the random-phase approximation on r²SCAN's bands, its inverse range is 1.39 Å⁻¹.", "The search can still miss a lower structure. In 91 settled defects of a random sample, twelve further random starting structures at each charge that they held lowered the least energy at some Fermi level by over 0.1 eV in 11, in r²SCAN's first supercell. The median of those falls was 0.4 eV (17% of the gap), and the largest 1.9 eV. Counting unstable charges too, 27 of 424 states fell by over 0.1 eV. This record's values include no such further random structures.", "To scale any error here, 0.1 eV is 2.7% of this crystal's gap in HSE06. The tests and other runs of ours that the methods' notes cite mostly used earlier builds of the programs."], "on r²SCAN": ["Aligned by the mean electrostatic potential, HSE06's valence-band top lies 0.67 eV below r²SCAN's, and its conduction-band bottom 0.05 eV above r²SCAN's, whose gap is 2.99 eV with the supercell's settings. Unless it is said below, a deep level stays put while those edges move, so its depth changes by that edge's shift.", "With r²SCAN, VASP also relaxed the states that are stable or nearly so in a larger supercell, of 144 atoms whose images lie 12.4 Å apart, and corrected them likewise. That changed their energies by +0.03 eV at +2, +0.04 eV at +1, +0.02 eV at 0, +0.01 eV at −1, 0.00 eV at −1 with the hole trapped and −0.06 eV at −2. The results include those changes, while the structures and the relaxation that follows a capture are the first cell's. Any other charge takes the change of the nearest one that was repeated without a trapped carrier. Counting from the valence-band top, the first cell alone gave (+2/+1) at 0.44 eV; (+1/0) at 0.97 eV; (0/−2) at 1.75 eV. Not all of that is settled.", "The level (0/−2) takes more than one electron at once, but there the charge −1 lies 0.06 eV higher, so near that a negative U isn't shown.", "At a charge of −2, it has 4 N at 2.00 to 2.25 Å, where Al had 4 N at 1.86 to 2.00 Å. At a charge of 0, it has 4 N at 1.95 to 2.15 Å, where Al had 4 N at 1.86 to 2.00 Å, and lies 0.5 Å off the site, and one N atom has moved 0.8 Å off its site, and two N have formed a bond of 1.55 Å. At a charge of +1, with one unpaired electron and 56% of the atoms' spin on one N, it has 4 N at 2.01 to 2.11 Å, where Al had 4 N at 1.86 to 2.00 Å, and lies 0.5 Å off the site, and one N atom has moved 0.9 Å off its site, and two N have formed a bond of 1.38 Å. At a charge of +2, with two unpaired electrons and 72% of the atoms' spin on two N, it has 4 N at 1.97 to 2.26 Å, where Al had 4 N at 1.86 to 2.00 Å, and lies 0.7 Å off the site, and one N atom has moved 1.0 Å off its site, and two N have formed a bond of 1.30 Å.", "These energies put the crystal 276 meV per atom above its competing phases of other formulas, so it is taken as level with them, which narrows the chemical potentials' range or fixes them.", "At a charge of 0 the defect can capture an electron from the conduction-band bottom, which frees 1.94 eV. The atoms then move, by 5.1 amu^½ Å in mass-weighted distance, and give 2.31 eV to phonons, which is more than that, so it gives off no light. Of that relaxation, 0.13 eV is the correction for the cell's size, mostly for the ions' polarisation beyond it. The motion and its forces are only those within the cell. By the forces that set off that motion, the phonons' mean energy is 28 meV, and so the Huang–Rhys factor is 81. The two states' parabolas cross 0.02 eV up, which is the classical barrier to capture without light. Any error in HSE06's gap passes into these energies. This capture is at the level (0/−1), 1.77 eV above the valence-band top and 1.94 eV below the conduction-band bottom. That isn't among the levels above, since the state at a charge of −1 misses being stable by 0.06 eV where it comes nearest. In that state, with one unpaired electron and 73% of the atoms' spin on two N, it has 4 N at 1.98 to 2.25 Å, where Al had 4 N at 1.86 to 2.00 Å. Stiff modes rule the phonons' mean energy, so the Huang–Rhys factor is a lower bound. In our tests of an earlier version of this method in GaN, emission peaks were 0.15 to 0.9 eV too low, or 4 to 26% of its gap.", "At a charge of +2 the last hole lies on the host, is repelled by the defect, and is bound by less than the valence-band top moves from r²SCAN to HSE06, so that charge isn't counted. At a charge of +1, but for the move of the valence-band top to HSE06's, holes are bound hardly more deeply than in the perfect crystal, if at all, and may lie on the host. So that charge isn't counted. Whether a charge more positive than 0 is stable isn't known, since that turns on an energy that this method can't give.", "These numbers aren't settled, and are only for information. With the Fermi level at the valence-band top, the formation energy came out at 0.90 eV at a charge of +2 and 1.34 eV at +1. Counted from the valence-band top, the runs put the level (+2/+1) at 0.44 eV and the level (+1/0) at 0.96 eV.", "N₂ is taken as no richer than at 1000 K and 1 bar, and all else is at 0 K. With the Fermi level less than 0.85 eV below the conduction-band bottom its energy is below zero, so it would form until it had pushed the Fermi level back. No growth is in equilibrium with so unstable a crystal. ", "HSE06 often makes so wide a gap too narrow, by a few tenths of an eV or, in the widest, by over 2 eV, so levels may lie further from one edge or both than is given, and one just inside the true gap may be missed. The edges' error also passes into the formation energies of charged states, and of those with a shallow or localised carrier.", "The chemical potentials rest on energies at 0 K in r²SCAN, by our DFT code, of the elements, the host and any competing phases, each relaxed within its symmetry and searched for lower magnetic states in small cells. Those phases were picked from lists of known and predicted crystals by earlier calculations and learned potentials' estimates, so one may have been missed. Unmeasured cells that seem to be only the host with a little of the guest weren't counted."], "on HSE06": ["Our DFT code then relaxed the perfect cell and six of the defect's structures in HSE06, on the same lattice. The perfect cell's atoms moved by up to 0.01 Å, which gained 0.02 eV, and the defect's structures were given the same moves beforehand. The valence-band top and the gap of 3.73 eV are HSE06's by our DFT code for the crystal's own cell, whose atoms were relaxed likewise, but on a k-mesh and with its symmetry kept. That widened the gap by 0.02 eV.", "The study in r²SCAN has these doubts. At a charge of +2 the last hole lies on the host, is repelled by the defect, and is bound by less than the valence-band top moves from r²SCAN to HSE06, so that charge isn't counted. At a charge of +1, but for the move of the valence-band top to HSE06's, holes are bound hardly more deeply than in the perfect crystal, if at all, and may lie on the host. So that charge isn't counted. Whether a charge more positive than 0 is stable isn't known, since that turns on an energy that this method can't give. The hybrid started only from its structures, so a level beside a charge of +1 isn't settled here either.", "A charge of +2 isn't counted, since in r²SCAN the last carrier at +2 lies on the host, and is repelled by the defect.", "At each structure's end our DFT code searched for a lower electronic state, with the net spin free. The atoms were held in that search, so it can miss a state that is lower only once they have moved. For the states that count it found none more than 0.03 eV lower.", "With r²SCAN, VASP also relaxed the states that are stable or nearly so in a larger supercell, of 144 atoms whose images lie 12.4 Å apart, and corrected them likewise. That changed their energies by +0.03 eV at +2, +0.04 eV at +1, +0.02 eV at 0, +0.01 eV at −1 and −0.06 eV at −2. HSE06 wasn't run in that cell, and its energies at those charges are given the same changes. Any other charge takes the change of the nearest one that was repeated without a trapped carrier. Where its own hole is spread and not trapped, that state takes the change of the one without it.", "As the Fermi level rises through the gap, the defect's charge seems to go from +2 to +1, then 0, then −2. (+2/+1) isn't settled, and came out 0.44 eV above the valence-band top and 3.29 eV below the conduction-band bottom. (+1/0) isn't settled, and came out 0.90 eV above the valence-band top and 2.83 eV below the conduction-band bottom. (0/−2) lies 1.66 eV above the valence-band top and 2.07 eV below the conduction-band bottom. It takes more than one electron at once (negative U), and there the charge −1 lies 0.23 eV higher.", "Counting from the valence-band top, the study from r²SCAN's energies, in HSE06's gap of 3.71 eV on r²SCAN's structure, has (+2/+1) at 0.44 eV; (+1/0) at 0.96 eV; (0/−2) at 1.71 eV. Not all of that study's levels are settled.", "At a charge of −2, it has 4 N at 2.00 to 2.26 Å, where Al had 4 N at 1.86 to 2.00 Å. At a charge of 0, it has 4 N at 1.95 to 2.15 Å, where Al had 4 N at 1.86 to 2.00 Å, and lies 0.5 Å off the site, and one N atom has moved 0.8 Å off its site, and two N have formed a bond of 1.56 Å. At a charge of +1, with one unpaired electron and 71% of the atoms' spin on two N, it has 4 N at 2.01 to 2.11 Å, where Al had 4 N at 1.86 to 2.00 Å, and lies 0.5 Å off the site, and one N atom has moved 0.9 Å off its site, and two N have formed a bond of 1.39 Å. At a charge of +2, with two unpaired electrons and 69% of the atoms' spin on two N, it has 4 N at 1.95 to 2.30 Å, where Al had 4 N at 1.86 to 2.00 Å, and lies 0.8 Å off the site, and one N atom has moved 1.0 Å off its site, and two N have formed a bond of 1.25 Å.", "The defect's own relaxation in HSE06 gained 0.10 eV at +2, 0.02 eV at +1, 0.01 eV at 0, 0.01 eV at −1 and 0.01 eV at −2.", "The following capture's numbers are only for information, and aren't settled, since one of its two states isn't counted as stable. At a charge of −1 the defect can capture a hole from the valence-band top, which frees 1.89 eV. The atoms then move, by 4.9 amu^½ Å in mass-weighted distance, and give 2.03 eV to phonons, which is more than that, so it gives off no light. Of that relaxation, 0.18 eV is the correction for the cell's size, mostly for the ions' polarisation beyond it. The motion and its forces are only those within the cell. By the forces that set off that motion, the phonons' mean energy is 18 meV, and so the Huang–Rhys factor is 111. The two states' parabolas cross 0.00 eV up, which is the classical barrier to capture without light. Any error in HSE06's gap passes into these energies. This capture is at the level (0/−1), 1.89 eV above the valence-band top and 1.84 eV below the conduction-band bottom. That isn't among the levels above, since the state at a charge of −1 misses being stable by 0.23 eV where it comes nearest. In that state, with one unpaired electron and 77% of the atoms' spin on two N, it has 4 N at 1.99 to 2.27 Å, where Al had 4 N at 1.86 to 2.00 Å.", "HSE06 often makes so wide a gap too narrow, by a few tenths of an eV or, in the widest, by over 2 eV, so levels may lie further from one edge or both than is given, and one just inside the true gap may be missed.", "The search can miss holes that are trapped on separate anions, and the hybrid was given a further start for them only where its notes say so, on one choice of atoms. So a state with several holes may lie lower than any here, by some tenths of an eV or more, which would move or add levels on the valence band's side."], "on DD-RSH-CAM": ["Our DFT code then relaxed the perfect cell and six of the defect's structures in DD-RSH-CAM, on the same lattice. The perfect cell's atoms moved by up to 0.01 Å, which gained 0.03 eV, and the defect's structures were given the same moves beforehand. The valence-band top and the gap of 4.26 eV are DD-RSH-CAM's by our DFT code for the crystal's own cell, whose atoms were relaxed likewise, but on a k-mesh and with its symmetry kept. That widened the gap by 0.04 eV. DD-RSH-CAM's share of exact exchange falls from 100% at short range to 20% at long range, which is the inverse of the crystal's electronic permittivity, and is half way between at 0.3 Å.", "The study in r²SCAN has these doubts. At a charge of +2 the last hole lies on the host, is repelled by the defect, and is bound by less than the valence-band top moves from r²SCAN to HSE06, so that charge isn't counted. At a charge of +1, but for the move of the valence-band top to HSE06's, holes are bound hardly more deeply than in the perfect crystal, if at all, and may lie on the host. So that charge isn't counted. Whether a charge more positive than 0 is stable isn't known, since that turns on an energy that this method can't give. The hybrid started only from its structures, so a level beside a charge of +1 isn't settled here either.", "A charge of +2 isn't counted, since in r²SCAN the last carrier at +2 lies on the host, and is repelled by the defect.", "At each structure's end our DFT code searched for a lower electronic state, with the net spin free. The atoms were held in that search, so it can miss a state that is lower only once they have moved. For the states that count it found none more than 0.03 eV lower.", "With r²SCAN, VASP also relaxed the states that are stable or nearly so in a larger supercell, of 144 atoms whose images lie 12.4 Å apart, and corrected them likewise. That changed their energies by +0.03 eV at +2, +0.04 eV at +1, +0.02 eV at 0, +0.01 eV at −1 and −0.06 eV at −2. DD-RSH-CAM wasn't run in that cell, and its energies at those charges are given the same changes. Any other charge takes the change of the nearest one that was repeated without a trapped carrier. Where its own hole is spread and not trapped, that state takes the change of the one without it.", "As the Fermi level rises through the gap, the defect's charge seems to go from +2 to +1, then 0, then −2. (+2/+1) isn't settled, and came out 0.98 eV above the valence-band top and 3.28 eV below the conduction-band bottom. (+1/0) isn't settled, and came out 1.44 eV above the valence-band top and 2.82 eV below the conduction-band bottom. (0/−2) lies 2.04 eV above the valence-band top and 2.22 eV below the conduction-band bottom. It takes more than one electron at once (negative U), and there the charge −1 lies 0.10 eV higher.", "Counting from the valence-band top, the study from r²SCAN's energies, in HSE06's gap of 3.7 eV, has (+2/+1) at 0.44 eV; (+1/0) at 0.96 eV; (0/−2) at 1.71 eV. That puts (+2/+1) 3.27 eV, (+1/0) 2.75 eV and (0/−2) 2.00 eV below HSE06's conduction-band bottom. Not all of that study's levels are settled.", "At a charge of −2, it has 4 N at 2.01 to 2.28 Å, where Al had 4 N at 1.86 to 2.00 Å. At a charge of 0, it has 4 N at 1.95 to 2.15 Å, where Al had 4 N at 1.86 to 2.00 Å, and lies 0.5 Å off the site, and one N atom has moved 0.8 Å off its site, and two N have formed a bond of 1.56 Å. At a charge of +1, with one unpaired electron and 55% of the atoms' spin on one N, it has 4 N at 2.01 to 2.11 Å, where Al had 4 N at 1.86 to 2.00 Å, and lies 0.5 Å off the site, and one N atom has moved 0.9 Å off its site, and two N have formed a bond of 1.39 Å. At a charge of +2, with two unpaired electrons and 72% of the atoms' spin on two N, it has 4 N at 1.95 to 2.31 Å, where Al had 4 N at 1.86 to 2.00 Å, and lies 0.8 Å off the site, and one N atom has moved 1.0 Å off its site, and two N have formed a bond of 1.25 Å.", "The defect's own relaxation in DD-RSH-CAM gained 0.14 eV at +2, 0.03 eV at +1, 0.02 eV at 0, 0.04 eV at −1 and 0.02 eV at −2.", "The following capture's numbers are only for information, and aren't settled, since one of its two states isn't counted as stable. At a charge of −1 the defect can capture a hole from the valence-band top, which frees 2.14 eV. The atoms then move, by 5.3 amu^½ Å in mass-weighted distance, and give 2.20 eV to phonons, which is more than that, so it gives off no light. Of that relaxation, 0.18 eV is the correction for the cell's size, mostly for the ions' polarisation beyond it. The motion and its forces are only those within the cell. Any error in DD-RSH-CAM's gap passes into these energies. So this capture's relaxation probably includes a step from one well to another, which one pair of parabolas doesn't describe, and no phonon energy, Huang–Rhys factor, barrier or width is given. This capture is at the level (0/−1), 2.14 eV above the valence-band top and 2.12 eV below the conduction-band bottom. That isn't among the levels above, since the state at a charge of −1 misses being stable by 0.10 eV where it comes nearest. In that state, with one unpaired electron and 62% of the atoms' spin on one N, it has 4 N at 1.98 to 2.39 Å, where Al had 4 N at 1.86 to 2.00 Å.", "The search can miss holes that are trapped on separate anions, and the hybrid was given a further start for them only where its notes say so, on one choice of atoms. So a state with several holes may lie lower than any here, by some tenths of an eV or more, which would move or add levels on the valence band's side."]}, "run_times": ["HSE06 single point, with a search for lower states, in our DFT code, 2 runs (72 atoms): 132 to 341 s each on 8 vCPUs (AMD EPYC, Intel Xeon).", "HSE06 relaxation, with a search for lower states, in our DFT code, 7 runs (72 atoms): 165 to 2,200 s each on 8 vCPUs (AMD EPYC, Intel Xeon).", "HSE06 band edges of the host in our DFT code (8 atoms): 15 s on 16 vCPUs (AMD EPYC).", "HSE06 relaxation of the host's own cell in our DFT code (8 atoms): 34 s on 8 vCPUs (AMD EPYC).", "HSE06 band edges of the host in our DFT code (8 atoms): 35 s on 8 vCPUs (Intel Xeon).", "DD-RSH-CAM single point, with a search for lower states, in our DFT code, 2 runs (72 atoms): 224 to 455 s each on 8 vCPUs (AMD EPYC, Intel Xeon).", "DD-RSH-CAM relaxation, with a search for lower states, in our DFT code, 7 runs (72 atoms): 224 to 3,811 s each on 8 vCPUs (AMD EPYC, Intel Xeon).", "DD-RSH-CAM band edges of the host in our DFT code (8 atoms): 25 s on 16 vCPUs (AMD EPYC).", "DD-RSH-CAM relaxation of the host's own cell in our DFT code (8 atoms): 42 s on 8 vCPUs (AMD EPYC).", "DD-RSH-CAM band edges of the host in our DFT code (8 atoms): 39 s on 8 vCPUs (AMD EPYC).", "HSE06 single point of a reference in our DFT code, 2 runs (1 atoms): 12 to 15 s each on 8 vCPUs (AMD EPYC, Intel Xeon).", "r²SCAN single point, with a search for lower states, in our DFT code, 5 runs (72 atoms): 29 to 74 s each on 8 vCPUs (AMD EPYC, Intel Xeon).", "r²SCAN single point of a reference in our DFT code, 2 runs (1 atoms): 3 to 6 s each on 8 vCPUs (AMD EPYC, Intel Xeon).", "G₀W₀ of the host in our DFT code (8 atoms): 34 s on 16 vCPUs (Intel Xeon).", "G₀W₀ of a doped supercell in our DFT code, 2 runs (72 atoms): 65 to 98 s each on 16 vCPUs (AMD EPYC)."]}